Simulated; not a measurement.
{"formula": "RbNaFe2I8", "space_group": "P-3", "property": "effective masses", "method": {"name": "r²SCAN+U+rVV10 without spin–orbit coupling or phonons, as the bare bands' conductivity masses, averaged over each edge's carriers at 300 K", "program": "The DFT code and BoltzTraP2 26.3.1"}, "notes": ["A carrier's mass is the harmonic mean over directions.", "The distance to the next band is the least at one k-point, among the states within 0.1 eV of the edge.", "The masses are averaged over magnetic domains.", "Spin–orbit coupling on its heavy atoms can change the masses markedly.", "The moments are held in their order, which a real crystal may have lost at 300 K. Another order, even of nearly the same energy, can halve or double a heavy mass.", "These masses can depend strongly on the U, and with the same U two codes differed by a quarter in one of our tests. Real carriers in such a crystal may hop as small polarons, which are left out.", "The remaining notes are on the crystal's structure and ground state.", "In our tests on five chlorides and bromides, the gap in r²SCAN with a U was up to 1.5 eV too narrow.", "With spin–orbit coupling a gap in r²SCAN+U+rVV10 is usually too narrow, so it needn't be nearer the real one than the gap without.", "r²SCAN+U+rVV10 can choose the wrong magnetic order, or give one to a crystal that really has none."], "caution": "Some of these results are doubtful; see the notes after them.", "structure": {"cell": {"a": 7.294, "c": 10.519}, "sites": [["Rb", "1a", 0, 0, 0], ["Na", "1b", 0, 0, 0.5], ["Fe", "2d", "1/3", "2/3", 0.2449], ["I", "2d", "1/3", "2/3", 0.0024], ["I", "6g", -0.0067, 0.3371, 0.3179]], "relaxed_in": "r²SCAN+U+rVV10 (U = 2.5 eV on Fe)", "starting_structure": "a calculated one from the Alexandria database"}, "values": {"electron_mass_mₑ": 13, "electron_masses_by_direction_mₑ": {"in the ab plane": 9.8, "along c": 35}, "electron_density_of_states_mass_mₑ": 13, "effective_density_of_conduction_states_at_300_K_per_cm3": 1.1e+21, "distance_to_the_next_conduction_band_of_its_spin_eV": 0.0, "hole_mass_mₑ": 4.1, "hole_masses_by_direction_mₑ": {"in the ab plane": 3.7, "along c": 5.1}, "hole_density_of_states_mass_mₑ": 5.2, "effective_density_of_valence_states_at_300_K_per_cm3": 3e+20, "distance_to_the_next_valence_band_of_its_spin_eV": 0.0}, "ground_state": {"method": "r²SCAN+U+rVV10", "program": "dft", "energy_above_hull_meV_per_atom": 61, "magnetic_order": "antiferromagnetic"}, "notes_on_the_results": {"notes": ["The magnetic cell is twice as large as the crystal's primitive cell. That folds the bands, so the next band can be the same one, brought from another wavevector.", "The remaining notes are on the crystal's structure and ground state.", "In its magnetic order, a distortion shifts atoms by up to 0.01 Å, which is averaged out in the structure that is given.", "The ground state's band edges weren't searched for again with spin–orbit coupling, so its gap with that may be too wide."], "on_the_method": {"known_error": "We have no test on magnets or on bands as narrow as its electrons' and holes', whose masses depend strongly on the functional and the U, and whose real carriers often hop as small polarons."}}, "run_times": {"this_property": ["r²SCAN+U+rVV10 single point with band energies, 6 runs (24 atoms, 48 k-points, spin-polarised): from 82 s (bands at 2 k-points) to 8.1 min (bands at 320 k-points) on 16 vCPUs, summing to 26 min.", "BoltzTraP2, band interpolation and Boltzmann transport (24 atoms, 44 bands, 513 irreducible k-points): 8 s on 4 vCPUs (AMD EPYC).", "Together these used 6.8 vCPU-hours."]}}